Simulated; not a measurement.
{"formula": "Sb2F7", "space_group": "P2_1/m", "property": "orbital make-up of the electronic states", "method": {"name": "r²SCAN+rVV10, with Löwdin's projections of the states", "program": "our DFT code", "known_error": "In our tests on 61 crystals, our DFT code and VASP agreed within 0.05 eV on a centre and 1 point on a share nine times in ten, but another choice of orbitals often changes a share by 10 to 60% of itself, and typically moves a centre by 0.1 eV, or by 0.3 for an early metal's d and 0.7 for a metal's p."}, "notes": ["Our DFT code projects the states on free atoms' orbitals, made orthogonal by Löwdin's method, and our own script averages over energy, so counts and shares are approximate.", "A shell's centre is the mean energy of the middle 80% of its filled states, over all its element's atoms, and its marks are the means around their 10% and 90% points. Its count includes its share of the bonds, so a formally empty shell has one too.", "What a shell has below the lowest energy that is counted, as in the 2s bands of N, O and F, is left out, so its count can be short.", "Energies are from the valence-band top, and states are counted down to −12 eV, or −17 for Sb 5s. A shell may have gaps between its marks, so its centre is a mean and needn't be a level. Weight in a distant band can pull a mark far out, and the centre too.", "The shares of the highest filled and the lowest empty state are means over any states that are degenerate with them. Those within 0.3 eV can differ, since a flatter band nearby can outweigh that state.", "The rest of the states lies in shells that aren't named, such as most elements' outer s, or in no orbital, as between the atoms.", "These states are calculated without spin–orbit coupling, which would split Sb 5p.", "The remaining notes are on the crystal's structure and ground state.", "The gap of a halide in r²SCAN+rVV10 is typically 25 to 35% too narrow, by our tests."], "values": {"filled_shells": {"Sb 5s": {"electrons_per_atom": 1.4, "centre_eV": -5.17, "lower_mark_eV": -8.7, "upper_mark_eV": -0.3}, "Sb 5p": {"electrons_per_atom": 1.0, "centre_eV": -4.05, "lower_mark_eV": -5.8, "upper_mark_eV": -0.4}, "F 2p": {"electrons_per_atom": 5.6, "centre_eV": -3.26, "lower_mark_eV": -5.8, "upper_mark_eV": -2.0}}, "shares_within_0.3_eV_of_the_valence_band_top_percent": {"F 2p": 45, "Sb 5s": 36, "Sb 5p": 17, "the rest": 2}, "shares_within_0.3_eV_of_the_conduction_band_bottom_percent": {"Sb 5s": 42, "F 2p": 31, "Sb 5p": 20, "the rest": 8}, "shares_of_the_highest_filled_state_percent": {"F 2p": 46, "Sb 5s": 36, "Sb 5p": 17, "the rest": 2}, "shares_of_the_lowest_empty_state_percent": {"Sb 5s": 43, "F 2p": 31, "Sb 5p": 18, "the rest": 9}}, "structure": {"cell": {"a": 4.664, "b": 10.726, "c": 10.687, "beta": 95.44}, "sites": [["Sb", "2e", 0.0788, 0.25, 0.4776], ["Sb", "2e", 0.6478, 0.25, 0.0795], ["Sb", "4f", 0.3055, 0.5608, 0.2274], ["F", "2e", 0.3424, 0.25, 0.624], ["F", "2e", 0.3667, 0.25, 0.935], ["F", "2e", 0.8087, 0.25, 0.3344], ["F", "2e", 0.8511, 0.25, 0.7868], ["F", "4f", 0.0905, 0.0091, 0.7829], ["F", "4f", 0.1367, 0.6246, 0.4476], ["F", "4f", 0.2434, 0.5803, 0.0414], ["F", "4f", 0.2955, 0.1241, 0.4062], ["F", "4f", 0.367, 0.129, 0.1512]], "relaxed_in": "r²SCAN+rVV10", "starting_structure": "a calculated one from the Materials Project"}, "ground_state": {"method": "r²SCAN+rVV10", "program": "our DFT code", "energy_above_hull_meV_per_atom": 0, "magnetic_order": "none"}, "run_times": {"this_property": ["Our DFT code, r²SCAN+rVV10 single point with density of states (36 atoms, 54 k-points, 432-point k-mesh for the density of states): 2.0 min on 16 vCPUs (AMD EPYC)."]}}